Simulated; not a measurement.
{"formula": "Sr2AgIrO6", "space_group": "P-1", "property": "spontaneous polarisation and its reversal", "method": {"name": "the symmetry of the structure as r²SCAN relaxed it, within 0.03 Å", "program": "dft", "known_error": "A shallow polar well can be lost in this method, as that of SbSI, a real ferroelectric, was in our tests."}, "notes": ["The values leave out spin–orbit coupling.", "The remaining notes are on the crystal's structure and ground state.", "The magnetic orders were compared without spin–orbit coupling, which is strong on Ir, and can change which is lowest.", "r²SCAN can choose the wrong magnetic order, or give one to a crystal that really has none."], "caution": "The crystal's structure or ground state is in some doubt; see the notes after the results.", "structure": {"cell": {"a": 5.815, "b": 6.119, "c": 7.799, "alpha": 86.46, "beta": 87.59, "gamma": 82.81}, "sites": [["Ag", "2i", 0.2419, 0.2532, 0.2514], ["Sr", "2i", 0.2573, 0.7398, 0.4898], ["Sr", "2i", 0.2634, 0.7755, 0.0044], ["Ir", "2i", 0.2397, 0.2516, 0.7514], ["O", "2i", 0.0615, 0.5789, 0.2557], ["O", "2i", 0.0896, 0.0024, 0.6998], ["O", "2i", 0.1742, 0.187, 0.9926], ["O", "2i", 0.3077, 0.3206, 0.5107], ["O", "2i", 0.3982, 0.4931, 0.7992], ["O", "2i", 0.4655, 0.94, 0.2383]], "relaxed_in": "r²SCAN", "starting_structure": "a calculated one from the Alexandria database"}, "values": {"spontaneous_polarisation_μC_per_cm2": 0}, "ground_state": {"method": "r²SCAN", "program": "dft", "energy_above_hull_meV_per_atom": 28, "magnetic_order": "antiferromagnetic", "kind_of_order_is_decided_in_this_method": false}, "notes_on_the_results": {"notes": ["The polar starting structure relaxes into one that isn't polar, and so has nothing to reverse.", "The remaining notes are on the crystal's structure and ground state.", "The crystal's relaxation began in space group R3 with 10 atoms in the primitive cell, and didn't keep that symmetry.", "The magnetic order is undecided, since the states that were compared may fill their orbitals differently.", "Against the structure on which the magnetic orders were first compared, the lowest one's relaxation strains the crystal by up to 9.5% and shifts atoms by up to 0.47 Å.", "Without a U, the gap in r²SCAN of a compound with moments on an open d shell can be several times too narrow."]}}